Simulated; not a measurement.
{"material": "amorphous Sr₀.₇Ge₀.₃O₁.₃ on Si", "family": "amorphous insulators on silicon, germanium and other cubic channels", "design": {"channel": "Si", "host": "Sr", "guest": "Ge", "share": 0.3, "nitrogen": 0}, "what": "band alignment of amorphous Sr₀.₇Ge₀.₃O₁.₃ and Si(001), as the mean of 10 stacks", "method": "A stack is periodic, with two abrupt interfaces on Si(001), and has no native oxide, interlayer or hydrogen. No fixed charge is added. The insulator has just enough extra anions to take the electrons of the faces' cut bonds. The insulator was melted and quenched between the faces by the learned potential PET-MAD, with every mass set to 25 u, under restraints that keep the channel whole, its back bonds free of anions, the anions apart and the film unpolarised. Then r²SCAN relaxed it for up to about eight steps at one k-point, with the channel's inner planes held, and lined up the two sides by the potentials at their atoms. The insulator's edges are medians over 6 cells of the glass alone, which PET-MAD quenched and r²SCAN relaxed. They are from PBE0 with 1/ε∞ of exact exchange, in one snapshot of PET-MAD's zero-point and 300 K vibrations. The channel's edges are HSE06's at r²SCAN's lattice, with the valence edge raised as spin–orbit coupling raises r²SCAN's. The code is our DFT code, but for the channel's lattice and spin–orbit shift and the glass's ε∞, which are VASP's. VASP is version 6.6.1, in our patched build r9 for the channel, and our patched build r10 for the permittivity. Stacks and cells of the glass are tested by their structures, with limits of our own, and those that fail are left out of the means. A stack fails if no chain of bonds leads through its insulator, if it holds a molecule of N₂, or if it partly crystallised. A cell of the glass fails for either of the last two reasons, and also counts as partly crystallised if neighbouring cations' bond-order vectors q₆ overlap by over 0.5 on average. One with a bond between two anions is also run in r²SCAN on 2×2×2 k-points, and fails unless it has a gap of at least 0.5 eV there. Any that fail several tests are counted under only one. The method's own check against measurements was made without these tests. In 1 of the 6 cells of the glass that count, the relaxation stopped with a force of over 0.1 eV/Å left. The largest is 0.16 eV/Å. PET-MAD gives forces in two ways, as the gradient of its energy and by a quicker direct prediction, which needn't agree with it. The glass alone was quenched with the gradient. The stacks, and the glasses in the method's own check against measurements, were quenched with the direct forces. On average, the middles of the stacks' films are 94% as dense as the glass. In 5 of the 10 stacks that count, a cation is bonded to only a few of the film's anions, all on one side, and so may be reduced. In 1 of the 10 stacks that count, the potential bends inside the channel as if that had lost electrons to the film. The optical permittivity is from r²SCAN in VASP.", "check_against_measurements": {"summary": "This method failed its check, against internal photoemission from one group on 12 channels and photoemission from seven groups on silicon. Between channels, a change in the insulator's conduction edge over the channel's valence edge was 0.68 eV off (root mean square), where 0.5 was allowed and predicting no change gives 0.70. A change of insulator was 0.69 eV off for electrons, against 0.64, and 0.87 for holes, against 0.92. Without silica, both were about twice as far off as predicting no change. Against internal photoemission, the conduction edges of insulators other than silica lay 0.5 eV too low on silicon, on average, and 0.5 eV too high on germanium. Barriers for holes were 0.7 eV too high on average, and Al₂O₃'s and HfO₂'s on silicon 0.9 to 2.3 eV too high. Nine of the alloy channels weren't compared, SiGe among them. The channel's gap, which the barrier for electrons subtracts, is unchecked, as are the density, the permittivity and the bonds.", "properties": {}}, "caveats": ["The potential feels no long-range field, and it sets where the ions near the interface end up, and so the interface's dipole. Melting eight pairs again in r²SCAN moved their mean barriers by up to 0.7 eV, and the standard errors leave that out.", "A stack has a gap if r²SCAN gives it over 0.3 eV at its one k-point. The others are averaged in, and the mean is unsound if they are the majority.", "By our own rule, a cell is partly crystallised if its cations' strongest Bragg peak is over half a perfect crystal's. Glassy ones have 0.15 to 0.4 of it, and some lie between.", "The hybrid's gaps of these glasses can miss those of real films by about 2 eV either way. Silica's is 9.9 eV against a measured 8.9 (Afanas'ev and Stesmans, 2000)."], "percent_of_stacks_with_a_gap": 80.0, "channel_gap_ev": 1.117, "values": {"electron_barrier_ev": 0.866, "hole_barrier_ev": 3.271, "insulator_gap_ev": 5.254, "density_g_cm3": 4.256, "optical_permittivity": 2.949}, "standard_errors_of_sampling": {"electron_barrier_ev": 0.184, "hole_barrier_ev": 0.219, "insulator_gap_ev": 0.14, "density_g_cm3": 0.031, "optical_permittivity": 0.019}, "standard_deviation_between_stacks_ev": 0.576, "with_the_glass_edges_from": {"r2scan": {"electron_barrier_ev": 0.125, "hole_barrier_ev": 1.743}, "hse06": {"electron_barrier_ev": 0.407, "hole_barrier_ev": 2.454}, "dielectric_dependent_pbe0_at_rest": {"electron_barrier_ev": 1.008, "hole_barrier_ev": 3.371}}, "tests_of_the_structures": {"stacks": {"calculated": 10, "passed": 10}, "cells_of_the_glass": {"calculated": 6, "passed": 6}}, "definitions": "The barrier for holes is the channel's valence edge less the insulator's, and that for electrons is the insulator's conduction edge less the channel's. By our own rule, the glass's valence edge passes over one filled level for every 20 anions, which in oxides usually puts it 0.2 to 0.7 eV under the highest, and with nitrogen can put it further. Its conduction edge passes over up to as many empty levels that are spread over fewer than ten atoms.", "run_times": ["r²SCAN and HSE06 on the channel's crystal in our DFT code (8 atoms): 26 s on 16 vCPUs (Intel Xeon).", "melt and quench of the insulator on the channel with PET-MAD, 10 runs (219 atoms): 464 to 1,565 s each on 16 vCPUs (AMD EPYC, Intel Xeon).", "r²SCAN relaxation of the stack in our DFT code, 10 runs (219 atoms): 166 to 361 s each on 16 vCPUs (AMD EPYC, Intel Xeon).", "melt, quench and vibrations of the glass with PET-MAD, on its energy's gradient, 6 runs (106 atoms): 3,938 to 4,047 s each on 4 vCPUs (AMD EPYC).", "r²SCAN relaxation of the glass in our DFT code, 6 runs (106 atoms): 134 to 615 s each on 16 vCPUs (AMD EPYC, Intel Xeon).", "levels of the glass in our DFT code, once with HSE06 and twice with dielectric-dependent PBE0, 6 runs (106 atoms): 355 to 1,009 s each on 16 vCPUs (AMD EPYC, Intel Xeon)."]}